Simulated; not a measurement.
{"formula": "WO3", "space_group": "P2_1/c", "property": "a dopant's or impurity's charge states, levels and formation energy", "of": {"defect": "interstitial Al"}, "series": ["Guests between the atoms in WO3 (P2_1/c)", "Al between the atoms in different crystals"], "results": {"r²SCAN": {"method": {"name": "r²SCAN supercell at one k-point, searched from several starting structures in PBEsol, corrected for its size, and set against HSE06's band edges, with the energies of the states that are stable or nearly so from a larger supercell of 160 atoms", "program": "VASP 6.6.1 for the supercells and the alignment of the band edges, and our DFT code for the host's permittivities, gap in HSE06 and competing phases, with our own scripts for the search, the relaxations and the size correction", "known_error": "As it's run here, against 10 measured levels of interstitials (all in Si or Ge), this method was 0.08 eV off on average, or 7% of the gap (18% at worst), where guessing mid-gap is 27% off. Any that it didn't find in the gap (2) count as at its edge. That passed our mark. The tests of the method as it's run here weren't blind: the calculation, and our rules for which values count, were refined after results on those cases had been seen, though nothing was fitted to them. Formation energies were checked only for 8 interstitial 3d metals in Si, and were 0.43 eV (16%) from measured ones on average, and mostly too low.", "formation_energies": "They are VASP's, all raised by 0.02 eV, which is our DFT code's difference from it on single points at a charge of +3, each with its own elements. That is because VASP's PAW files here are lighter."}, "values": {"host_band_gap_in_HSE06_eV": 3.1, "stable_charges": [3, 2, 1, 0], "further_charges_may_be_stable": true, "transition_levels": [{"charges": "+3/+2", "rests_on": "a hydrogen-like model with r²SCAN's band mass", "above_valence_band_eV": 3.0, "below_conduction_band_eV": 0.11, "kind": "shallow donor"}, {"charges": "+2/+1", "rests_on": "a hydrogen-like model with r²SCAN's band mass", "above_valence_band_eV": 3.05, "below_conduction_band_eV": 0.05, "kind": "shallow donor"}, {"charges": "+1/0", "rests_on": "a hydrogen-like model with r²SCAN's band mass", "above_valence_band_eV": 3.09, "below_conduction_band_eV": 0.01, "kind": "shallow donor"}], "formation_energy_with_fermi_level_at_valence_band_top_eV": {"+3": -6.7, "+2": -3.71, "+1": -0.65, "0": 2.44}, "formation_energy_with_fermi_level_in_mid_gap_eV": -2.04, "growth_for_these_energies": {"favours_the_defect": "most", "chemical_potentials_from_elements_at_0_K_eV": {"Al": -4.81}, "in_equilibrium_with": ["solid W₉O₂₆ (structure by analogy)", "solid Al₂O₃ from the Materials Project"]}}, "bader_charges": {"method": "Bader's partition of r²SCAN's density in our DFT code, on VASP's structures and spins, in units of e. They are usually much smaller than formal charges.", "by_the_cell's_charge": {"+3": {"guest": 2.6, "nearest_neighbours": [{"element": "O", "count": 6, "mean_charge": -1.26, "in_the_perfect_crystal": -1.06}]}}}, "second_code": {"method": "Our DFT code repeated the stable states in r²SCAN as single points on VASP's structures and spins, with its own PAW files and its own energies of the elements. It then searched each for a lower electronic state, with the spin free and the atoms held. The structures, the band edges, any change in a larger supercell and any hydrogen-like estimate are taken from the first calculation, so those aren't checked.", "formation_energy_from_the_elements_in_mid_gap": {"VASP_eV": -6.88, "dft_eV": -6.86, "difference_as_percent": 0.3}, "search_by_charge": {"+3": "It found no state more than 0.05 eV lower."}}}, "HSE06": {"method": {"name": "HSE06 supercell at one k-point, with the atoms relaxed from where r²SCAN left them after a search in PBEsol, and corrected for its size, with r²SCAN's changes of energy in a larger supercell of 160 atoms", "program": "Our DFT code, after the semilocal runs in VASP 6.6.1, with our own scripts for the search, the relaxations and the size correction", "known_error": "As it's run here, against 9 measured levels of interstitials (all in Si or Ge), this method was 0.13 eV off on average, or 12% of the gap (28% at worst), where guessing mid-gap is 26% off. Any that it didn't find in the gap (2) count as at its edge. That missed our pass mark, since it lacked over a fifth of the levels. It gave no value for 1 more. The tests of the method as it's run here weren't blind: the calculation, and our rules for which values count, were refined after results on those cases had been seen, though nothing was fitted to them."}, "values": {"host_band_gap_eV": 3.17, "stable_charges": null, "transition_levels": [{"charges": "+3/+2", "above_valence_band_eV": 2.98, "below_conduction_band_eV": 0.19, "doubt": "One of its states may have a widely spread carrier, so it is less sure"}, {"charges": "+2/+1", "above_valence_band_eV": null, "below_conduction_band_eV": null}, {"charges": "+1/0", "above_valence_band_eV": null, "below_conduction_band_eV": null}]}}, "DD-RSH-CAM": {"method": {"name": "DD-RSH-CAM supercell at one k-point, with the atoms relaxed from where r²SCAN left them after a search in PBEsol, and corrected for its size, with r²SCAN's changes of energy in a larger supercell of 160 atoms", "program": "Our DFT code, after the semilocal runs in VASP 6.6.1, with our own scripts for the search, the relaxations and the size correction", "known_error": "As it's run here, against 9 measured levels of interstitials (all in Si or Ge), this method was 0.23 eV off on average, or 20% of the gap (54% at worst), and mostly too high, where guessing mid-gap is 26% off. Any that it didn't find in the gap (2) count as at its edge. That missed our pass mark, since it lacked over a fifth of the levels. It gave no value for 1 more. The tests of the method as it's run here weren't blind: the calculation, and our rules for which values count, were refined after results on those cases had been seen, though nothing was fitted to them."}, "values": {"host_band_gap_eV": 3.86, "stable_charges": null, "transition_levels": [{"charges": "+3/+2", "above_valence_band_eV": 3.46, "below_conduction_band_eV": 0.4, "doubt": "One of its states may have a widely spread carrier, so it is less sure"}, {"charges": "+2/+1", "above_valence_band_eV": null, "below_conduction_band_eV": null}, {"charges": "+1/0", "above_valence_band_eV": null, "below_conduction_band_eV": null}]}}}, "agreement": "This defect has no settled list of stable charges in HSE06 or DD-RSH-CAM, so the functionals aren't compared on those, or on whether it has donor or acceptor levels. The one level that can be compared is (+3/+2): r²SCAN, HSE06 and DD-RSH-CAM put it 97%, 94% and 90% of the way up their gaps, and differ by 7% of the gap. In r²SCAN it is taken as shallow, with a hydrogen-like model's depth. Levels that aren't settled in HSE06 and DD-RSH-CAM are left out of this comparison, and may differ more. These results aren't independent: the hybrids start from r²SCAN's structures and spins, or from each other's, and try no other charge, and r²SCAN takes HSE06's band edges.", "formation_energy_from_the_elements_in_mid_gap": {"about": "The guest comes from its element at 0 K, and any atom that it replaces returns to its own, so no compound limits their chemical potentials. The Fermi level is in the middle of HSE06's gap, and each method has its own lowest charge there. The elements have r²SCAN's structures and magnetic orders in each method, but for weak moments and moves worth under 0.05 eV, and any change that r²SCAN found in a larger supercell is added in each. Unless it's noted otherwise, the r²SCAN and rev-vdW-DF2 values are VASP's, shifted by our DFT code's difference from it on single points in r²SCAN. The HSE06 value comes from the same code and supercells as its levels, with no dispersion forces. The rev-vdW-DF2 value comes from single points in VASP on r²SCAN's structures and spins, at each charge within 0.5 eV of the lowest in r²SCAN. HSE06's and rev-vdW-DF2's formation energies haven't been checked against measurements.", "r²SCAN": {"program": "VASP, shifted towards our DFT code", "charge": 3, "energy_eV": -6.86}, "HSE06": {"program": "our DFT code", "charge": 3, "energy_eV": -6.48, "by_charge_with_fermi_level_at_valence_band_top_eV": {"+3": -11.22, "+2": -8.25}}, "rev-vdW-DF2": {"program": "VASP, shifted towards our DFT code", "charge": 3, "energy_eV": -6.86}, "agreement": {"on_the_sign": "they agree", "spread_eV": 0.38, "spread_as_percent_of_the_mean_size": 6}}, "explaining_quantities": {"about": "These are for the first supercell, and the charges that came out stable, except those whose energy is only an estimate. Each functional relaxes from the last one's structure, and stops once it's predicted to gain under 8 meV more (16 in r²SCAN, after its first step), so distances may be a few hundredths of an Å off its own minimum, or still the last one's. One k-point can split bonds that should be equal, by as much as 6% for a soft centre in a narrow gap, and so a splitting of that size doesn't show a real distortion. A guest's move off its site may be false too. Orbitals are Kohn–Sham ones at the supercell's one k-point, which misses the band edges, and count from that functional's own valence-band top with no correction for the cell's charge, so they aren't transition levels. The nearest atoms needn't all be bonded.", "host_band_edges_on_r²SCAN's_structure_with_the_mean_potentials_aligned": {"r²SCAN": {"valence_band_top_eV": 0.0, "conduction_band_bottom_eV": 2.1}, "HSE06": {"valence_band_top_eV": -0.67, "conduction_band_bottom_eV": 2.43}}, "host_static_permittivity_in_r²SCAN_principal_values": [10.3, 37.6, 60.6], "r²SCAN": {"moments_and_shares": "within VASP's atomic spheres", "by_charge": {"+3": {"nearest_atoms_Å": {"O": [1.93, 1.93, 1.95, 1.96, 1.99, 2.09]}, "largest_move_of_a_host_atom_Å": 0.55, "the_cell's_moment_μB": 0, "highest_filled_orbital": {"eV": 0.01, "percent_on_the_guest": 0}, "lowest_empty_orbital": {"eV": 2.52, "percent_on_the_guest": 0}}}}, "HSE06": {"moments_and_shares": "Hirshfeld's and Voronoi's, in our DFT code", "by_charge": {"+3": {"is_settled": false, "nearest_atoms_Å": {"O": [1.93, 1.94, 1.94, 1.96, 1.97, 2.06]}, "largest_move_of_a_host_atom_Å": 0.6, "the_cell's_moment_μB": 0, "highest_filled_orbital": {"eV": 0.01, "percent_on_the_guest": 0}, "lowest_empty_orbital": {"eV": 3.6, "percent_on_the_guest": 0}}, "+2": {"is_settled": false, "nearest_atoms_Å": {"O": [1.92, 1.94, 1.95, 1.95, 2.01, 2.08]}, "largest_move_of_a_host_atom_Å": 0.63, "the_cell's_moment_μB": 1, "moment_on_the_guest_μB": 0.0, "highest_filled_orbital": {"eV": 2.65, "percent_on_the_guest": 0}, "lowest_empty_orbital": {"eV": 3.43, "percent_on_the_guest": 0}}}}, "DD-RSH-CAM": {"moments_and_shares": "Hirshfeld's and Voronoi's, in our DFT code", "by_charge": {"+3": {"is_settled": false, "nearest_atoms_Å": {"O": [1.92, 1.93, 1.94, 1.95, 2.0, 2.04]}, "largest_move_of_a_host_atom_Å": 0.67, "the_cell's_moment_μB": 0, "highest_filled_orbital": {"eV": -0.05, "percent_on_the_guest": 0}, "lowest_empty_orbital": {"eV": 4.38, "percent_on_the_guest": 0}}, "+2": {"is_settled": false, "nearest_atoms_Å": {"O": [1.93, 1.94, 1.95, 1.96, 1.97, 2.07]}, "largest_move_of_a_host_atom_Å": 0.69, "the_cell's_moment_μB": 1, "moment_on_the_guest_μB": 0.0, "highest_filled_orbital": {"eV": 2.85, "percent_on_the_guest": 0}, "lowest_empty_orbital": {"eV": 4.2, "percent_on_the_guest": 0}}}}}, "structure": {"host": {"relaxed_in": "r²SCAN", "relaxed_by": "our DFT code", "cell": {"a": 5.285, "b": 5.195, "c": 7.74, "beta": 91.36}, "sites": [["W", "4e", 0.2458, 0.2352, 0.2141], ["O", "4e", 0.0393, 0.5369, 0.2825], ["O", "4e", 0.2482, 0.1853, 0.494], ["O", "4e", 0.469, 0.5314, 0.7175]], "starting_structure": "a calculated one from the Materials Project"}, "defect_in_r²SCAN": {"supercell_vectors_Å": [[0.0, -10.39, 0.0], [10.571, 0.0, 0.012], [5.093, -5.195, 7.743]], "the_16_nearest_atoms_from_the_guest_by_charge_Å": {"+3": [["O", -0.35, -0.89, -1.67], ["O", 0.58, 1.77, -0.51], ["O", 1.5, -0.79, 0.97], ["O", -0.87, -1.33, 1.14], ["O", -1.92, 0.46, -0.26], ["O", -0.47, 1.08, 1.73], ["W", -2.36, 0.13, 1.49], ["O", 0.67, -2.95, -0.34], ["W", 0.43, -2.54, 1.79], ["W", -1.92, 0.06, -2.56], ["O", -0.85, 1.49, -2.71], ["O", 2.16, 1.63, 1.76], ["W", 0.62, 2.57, 1.89], ["O", 2.22, -1.48, -2.07], ["W", 0.79, -2.62, -2.05], ["O", 3.38, 0.41, -0.45]]}}}, "notes": {"on all the methods": ["Charges from +3 to +1 were calculated, in a supercell of 64 atoms whose images lie 10.4 Å apart. There, at one mean-value k-point, away from Γ, VASP relaxed 26 defect structures with PBEsol, and then, with r²SCAN, the best at each charge that the defect held. A relaxation stops, often at its first step in the second functional, once it is predicted to gain under 4 meV more in the first or 8 meV in the second (16 after its first step), and that gain is counted. One that runs out of steps may have up to 50 meV left. The size correction (after Kumagai and Oba) uses a static permittivity of 10 to 61 by axis. Of the structures in PBEsol, 12 began from random places, at a charge of +3. Where PBEsol left other forms near the best there, the lowest few were relaxed in r²SCAN too. That stage found no clearly lower state that is counted.", "Only its likeliest places and some random ones were calculated, so a lower one may have been missed.", "A guest that takes a host atom's site, and leaves that atom between the others, can count as this defect too, but the search often misses such forms. The values aren't compared with those of the two as separate defects, which may cost less.", "Only the nearest neighbours are listed, so longer bonds may be left out.", "Every value leaves out spin–orbit coupling, which in r²SCAN narrows the host's gap by 0.05 eV (2%).", "The host was relaxed with its symmetry kept. On a coarser k-mesh that both codes took, VASP's gap with the supercell's PAW files differs from our DFT code's in HSE06 by −0.182 eV (−5.9%), and in DD-RSH-CAM by −0.275 eV (−7.0%). The conduction-band bottom is set by our DFT code's gap, so depths below it from VASP's cells would change by as much against VASP's own.", "DD-RSH-CAM's share of exact exchange comes from the electronic permittivity in r²SCAN, and wasn't made self-consistent. Fitted to the screening in the random-phase approximation on r²SCAN's bands, its inverse range is 1.33 Å⁻¹.", "The search can still miss a lower structure. In 91 settled defects of a random sample, twelve further random starting structures at each charge that they held lowered the least energy at some Fermi level by over 0.1 eV in 11, in r²SCAN's first supercell. The median of those falls was 0.4 eV (17% of the gap), and the largest 1.9 eV. Counting unstable charges too, 27 of 424 states fell by over 0.1 eV. This record's values include no such further random structures.", "To scale any error here, 0.1 eV is 3.2% of this crystal's gap in HSE06. The tests and other runs of ours that the methods' notes cite mostly used earlier builds of the programs."], "on r²SCAN": ["Aligned by the mean electrostatic potential, HSE06's valence-band top lies 0.67 eV below r²SCAN's, and its conduction-band bottom 0.33 eV above r²SCAN's, whose gap is 2.10 eV with the supercell's settings. Unless it is said below, a deep level stays put while those edges move, so its depth changes by that edge's shift.", "With r²SCAN, VASP also relaxed the states that are stable or nearly so in a larger supercell, of 160 atoms whose images lie 13.9 Å apart, and corrected them likewise. That changed their energies by +0.23 eV at +3. The results include those changes, while the structures are the first cell's. Any other charge takes the change of the nearest one that was repeated. Counting from the valence-band top, the first cell alone gave (+3/+2) shallow, about 0.11 eV from the conduction-band bottom by a hydrogen-like model; (+2/+1) shallow, about 0.051 eV from the conduction-band bottom by a hydrogen-like model; (+1/0) shallow, about 0.013 eV from the conduction-band bottom by a hydrogen-like model. A still larger cell might move the formation energy by up to as much again, either way.", "The level (+3/+2) is shallow: no deeper state of its electron was found by a search that began in PBEsol, and a hydrogen-like model with a calculated band mass of 0.77 free-electron masses binds it by roughly 0.11 eV. The level (+2/+1) is shallow: no deeper state of its electron was found by a search that began in PBEsol, and a hydrogen-like model with a calculated band mass of 0.77 free-electron masses binds it by roughly 0.051 eV. The level (+1/0) is shallow: no supercell had that charge, and a hydrogen-like model with a calculated band mass of 0.77 free-electron masses binds it by roughly 0.013 eV.", "At a charge of +3, it has 6 O at 1.93 to 2.09 Å.", "From its element at 0 K, whatever else that would form, it costs 4.81 eV less.", "No run was made at a charge of 0, so a deeper state there isn't ruled out. No run was made at a negative charge, since the search stops where PBEsol shows no level of the defect's own for more electrons, so such a state isn't ruled out.", "O₂ is taken as no richer than at 1000 K and 1 bar, and all else is at 0 K. With the Fermi level less than 2.23 eV above the valence-band top its energy is below zero, so it would form until it had pushed the Fermi level back.", "In such a compound of W, HSE06's gap may be too wide as well as too narrow, and the levels' depths err with it. The edges' error also passes into the formation energies of charged states, and of those with a shallow or localised carrier.", "The chemical potentials rest on energies at 0 K in r²SCAN, by our DFT code, of the elements, the host and any competing phases, each relaxed within its symmetry and searched for lower magnetic states in small cells. Those phases were picked from lists of known and predicted crystals by earlier calculations and learned potentials' estimates, so one may have been missed. Unmeasured cells that seem to be only the host with a little of the guest weren't counted.", "The potentials depend on a compound of which our lists have no measured structure. If it isn't really so stable, the defect would usually cost less."], "on HSE06": ["Our DFT code then relaxed the perfect cell and two of the defect's structures in HSE06, on the same lattice. The perfect cell's atoms moved by up to 0.07 Å, which gained 0.29 eV, and the defect's structures were given the same moves beforehand. The valence-band top and the gap of 3.17 eV are HSE06's by our DFT code for the crystal's own cell, whose atoms were relaxed likewise, but on a k-mesh and with its symmetry kept. That widened the gap by 0.06 eV.", "A carrier is widely spread in the hybrid. Such an electron's level is less sure.", "At each structure's end our DFT code searched for a lower electronic state, with the net spin free. The atoms were held in that search, so it can miss a state that is lower only once they have moved. For the states that count it found none more than 0.03 eV lower.", "With r²SCAN, VASP also relaxed the states that are stable or nearly so in a larger supercell, of 160 atoms whose images lie 13.9 Å apart, and corrected them likewise. That changed their energies by +0.23 eV at +3. HSE06 wasn't run in that cell, and its energies at those charges are given the same changes. Any other charge takes the change of the nearest one that was repeated.", "As the Fermi level rises through the gap, the defect's charge seems to go from +3 to +2, then +1, then 0. (+3/+2) lies 2.98 eV above the valence-band top and 0.19 eV below the conduction-band bottom. (+2/+1) isn't settled: at a charge of +1, a further electron may well be held like the one before it, but this method can't show by how much. (+1/0) isn't settled: at a charge of +1, a further electron may well be held like the one before it, but this method can't show by how much. It isn't known whether the defect can turn negative.", "Counting from the valence-band top, the study from r²SCAN's energies, in HSE06's gap of 3.10 eV on r²SCAN's structure, has (+3/+2) shallow, about 0.11 eV from the conduction-band bottom by a hydrogen-like model; (+2/+1) shallow, about 0.051 eV from the conduction-band bottom by a hydrogen-like model; (+1/0) shallow, about 0.013 eV from the conduction-band bottom by a hydrogen-like model.", "At a charge of +3, it has 6 O at 1.93 to 2.06 Å. At a charge of +2, with one unpaired electron and 84% of the atoms' spin on seven W, it has 6 O at 1.92 to 2.08 Å.", "The defect's own relaxation in HSE06 gained 0.11 eV at +3 and 0.21 eV at +2. At a charge of +2 a carrier has a wide orbital, which in so small a cell gains up to 0.15 eV too much by exchange with itself, so it may be bound that much less.", "The following capture's numbers are only for information, and aren't settled, since a carrier has a wide orbital, which so small a cell confines. At a charge of +2 the defect can capture a hole from the valence-band top, which frees 2.98 eV. The atoms then move, by 3.5 amu^½ Å in mass-weighted distance, and give 0.54 eV to phonons, so the emission peaks at 2.44 eV. Of that relaxation, 0.24 eV is the correction for the cell's size, mostly for the ions' polarisation beyond it. The motion and its forces are only those within the cell. By the forces that set off that motion, the phonons' mean energy is 47 meV, and so the Huang–Rhys factor is 11. That makes the band 0.38 eV wide at half its height in the cold, and 0.44 eV at 300 K. The two states' parabolas cross 2.8 eV up, which is the classical barrier to capture without light. Any error in HSE06's gap passes into these energies.", "In such a compound of W, HSE06's gap may be too wide as well as too narrow, and the levels' depths err with it."], "on DD-RSH-CAM": ["Our DFT code then relaxed the perfect cell and two of the defect's structures in DD-RSH-CAM, on the same lattice. The perfect cell's atoms moved by up to 0.17 Å, which gained 1.23 eV, and the defect's structures were given the same moves beforehand. The valence-band top and the gap of 3.86 eV are DD-RSH-CAM's by our DFT code for the crystal's own cell, whose atoms were relaxed likewise, but on a k-mesh and with its symmetry kept. That narrowed the gap by 0.04 eV. DD-RSH-CAM's share of exact exchange falls from 100% at short range to 19% at long range, which is the inverse of the crystal's electronic permittivity, and is half way between at 0.4 Å. Where a band edge is made of d levels whose shell isn't full, DD-RSH-CAM's gap can be far too wide: by 1 to 3 eV in the monoxides from MnO to NiO (Liu et al., 2020, J. Phys.: Condens. Matter 32, 015502). In our tests it is 0.7 eV too wide in TiO₂, whose shell is empty, and in LiCoO₂, whose cobalt has no moment, it is 6.5 eV where HSE06 gives 4.2.", "A carrier that is widely spread in r²SCAN isn't shown to be localised in the hybrid. Such an electron's level is less sure.", "At each structure's end our DFT code searched for a lower electronic state, with the net spin free. The atoms were held in that search, so it can miss a state that is lower only once they have moved. For the states that count it found none more than 0.03 eV lower.", "With r²SCAN, VASP also relaxed the states that are stable or nearly so in a larger supercell, of 160 atoms whose images lie 13.9 Å apart, and corrected them likewise. That changed their energies by +0.23 eV at +3. DD-RSH-CAM wasn't run in that cell, and its energies at those charges are given the same changes. Any other charge takes the change of the nearest one that was repeated.", "As the Fermi level rises through the gap, the defect's charge seems to go from +3 to +2, then +1, then 0. (+3/+2) lies 3.46 eV above the valence-band top and 0.40 eV below the conduction-band bottom. (+2/+1) isn't settled: at a charge of +1, a further electron may well be held like the one before it, but this method can't show by how much. (+1/0) isn't settled: at a charge of +1, a further electron may well be held like the one before it, but this method can't show by how much. It isn't known whether the defect can turn negative.", "Counting from the valence-band top, the study from r²SCAN's energies, in HSE06's gap of 3.1 eV, has (+3/+2) shallow, about 0.11 eV from the conduction-band bottom by a hydrogen-like model; (+2/+1) shallow, about 0.051 eV from the conduction-band bottom by a hydrogen-like model; (+1/0) shallow, about 0.013 eV from the conduction-band bottom by a hydrogen-like model.", "At a charge of +3, it has 6 O at 1.92 to 2.04 Å. At a charge of +2, with one unpaired electron and 77% of the atoms' spin on six W, it has 6 O at 1.93 to 2.07 Å.", "The defect's own relaxation in DD-RSH-CAM gained 0.46 eV at +3 and 0.41 eV at +2.", "The following capture's numbers are only for information, and aren't settled, since a carrier has a wide orbital, which so small a cell confines. At a charge of +2 the defect can capture a hole from the valence-band top, which frees 3.46 eV. The atoms then move, by 3.6 amu^½ Å in mass-weighted distance, and give 0.55 eV to phonons, so the emission peaks at 2.91 eV. Of that relaxation, 0.22 eV is the correction for the cell's size, mostly for the ions' polarisation beyond it. The motion and its forces are only those within the cell. By the forces that set off that motion, the phonons' mean energy is 51 meV, and so the Huang–Rhys factor is 11. That makes the band 0.39 eV wide at half its height in the cold, and 0.45 eV at 300 K. The two states' parabolas cross 3.9 eV up, which is the classical barrier to capture without light. Any error in DD-RSH-CAM's gap passes into these energies."]}, "run_times": ["HSE06 single point, with a search for lower states, in our DFT code, 2 runs (64 to 65 atoms): 227 to 432 s each on 8 vCPUs (AMD EPYC, Intel Xeon).", "HSE06 relaxation, with a search for lower states, in our DFT code, 3 runs (64 to 65 atoms): 259 to 962 s each on 8 vCPUs (AMD EPYC, Intel Xeon).", "HSE06 band edges of the host in our DFT code (16 atoms): 20 s on 16 vCPUs (AMD EPYC).", "HSE06 relaxation of the host's own cell in our DFT code (16 atoms): 77 s on 8 vCPUs (AMD EPYC).", "HSE06 band edges of the host in our DFT code (16 atoms): 58 s on 8 vCPUs (Intel Xeon).", "DD-RSH-CAM single point, with a search for lower states, in our DFT code, 2 runs (64 to 65 atoms): 157 to 435 s each on 8 vCPUs (AMD EPYC).", "DD-RSH-CAM relaxation, with a search for lower states, in our DFT code, 4 runs (64 to 65 atoms): 512 to 1,494 s each on 8 vCPUs (AMD EPYC, Intel Xeon).", "DD-RSH-CAM band edges of the host in our DFT code (16 atoms): 30 s on 16 vCPUs (AMD EPYC).", "DD-RSH-CAM relaxation of the host's own cell in our DFT code (16 atoms): 395 s on 8 vCPUs (Intel Xeon).", "DD-RSH-CAM band edges of the host in our DFT code (16 atoms): 154 s on 8 vCPUs (Intel Xeon).", "HSE06 single point of a reference in our DFT code (1 atoms): 11 s on 8 vCPUs (AMD EPYC).", "r²SCAN single point, with a search for lower states, in our DFT code, 2 runs (64 to 65 atoms): 38 to 68 s each on 8 vCPUs (AMD EPYC, Intel Xeon).", "r²SCAN single point of a reference in our DFT code (1 atoms): 3 s on 8 vCPUs (AMD EPYC)."]}